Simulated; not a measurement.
{"material": "amorphous Nb₀.₇Y₀.₃O₂.₂ on InGaAs₂", "family": "amorphous insulators on silicon, germanium and other cubic channels", "design": {"channel": "InGaAs2", "host": "Nb", "guest": "Y", "share": 0.3, "nitrogen": 0}, "what": "one cell of amorphous Nb₀.₇Y₀.₃O₂.₂", "formula": "Nb21Y9O66", "method": "Quenched from the melt with the learned potential PET-MAD, which also gave the vibrations, and relaxed with its cell in r²SCAN (our DFT code). The gap with vibrations is from one snapshot, so its difference from the gap at rest is noisy. A gap is at Γ. It passes over one filled level for every 20 anions, and up to as many empty ones that are spread over fewer than ten atoms. The number of empty levels that are passed over is 0 in r²SCAN, 0 in HSE06, and in dielectric-dependent PBE0 0 at rest and 2 in the snapshot. So those four gaps may not all end on the same level. With no empty level passed over in each, and the same filled ones, the gaps would be 3.65, 4.73, 5.37 and 4.83 eV. Our DFT code is version 0.2.0, and VASP is version 6.6.1, in our patched build r10. PET-MAD gives forces in two ways, as the gradient of its energy and by a quicker direct prediction, which needn't agree with it. This cell was quenched with the gradient, and the glasses in the method's own check against measurements with the direct forces. The optical permittivity is from r²SCAN in VASP.", "check_against_measurements": {"summary": "This method failed its check, against internal photoemission from one group on 12 channels and photoemission from seven groups on silicon. Between channels, a change in the insulator's conduction edge over the channel's valence edge was 0.68 eV off (root mean square), where 0.5 was allowed and predicting no change gives 0.70. A change of insulator was 0.69 eV off for electrons, against 0.64, and 0.87 for holes, against 0.92. Without silica, both were about twice as far off as predicting no change. Against internal photoemission, the conduction edges of insulators other than silica lay 0.5 eV too low on silicon, on average, and 0.5 eV too high on germanium. Barriers for holes were 0.7 eV too high on average, and Al₂O₃'s and HfO₂'s on silicon 0.9 to 2.3 eV too high. Nine of the alloy channels weren't compared, SiGe among them. The channel's gap, which the barrier for electrons subtracts, is unchecked, as are the density, the permittivity and the bonds.", "properties": {}}, "caveats": ["By our own rule, a cell is partly crystallised if its cations' strongest Bragg peak is over half a perfect crystal's. Glassy ones have 0.15 to 0.4 of it, and some lie between.", "The hybrid's gaps of these glasses can miss those of real films by about 2 eV either way. Silica's is 9.9 eV against a measured 8.9 (Afanas'ev and Stesmans, 2000)."], "quench_ps": 14.7, "partly_crystallised": false, "density_g_cm3": 4.509, "optical_permittivity_zz": 4.226, "gap_ev": {"r2scan": 3.649, "hse06": 4.726, "dielectric_dependent_pbe0": 5.37, "dielectric_dependent_pbe0_with_vibrations": 5.342}, "cations": {"Nb": {"anions_around": 5.476, "median_bond_angstrom": 1.956}, "Y": {"anions_around": 6.667, "median_bond_angstrom": 2.278}}, "largest_force_left_ev_angstrom": 0.054, "structure_from_learned_potential": {"lattice_angstrom": [[11.301, 0.0, 0.0], [0.0, 11.301, 0.0], [0.0, 0.0, 11.301]], "sites_fractional": [["O", 0.447, 0.7184, 0.7216], ["Nb", 0.2102, 0.4219, 0.306], ["O", 0.0305, 0.1408, 0.5126], ["O", 0.7436, 0.6699, 0.7528], ["Nb", 0.9518, 0.2836, 0.7696], ["O", 0.5628, 0.3463, 0.6533], ["O", 0.6269, 0.2343, 0.3319], ["Y", 0.347, 0.5322, 0.8018], ["O", 0.9493, 0.1155, 0.7229], ["O", 0.8048, 0.3738, 0.1869], ["O", 0.6839, 0.3801, 0.9104], ["O", 0.5087, 0.1942, 0.8587], ["O", 0.8461, 0.8682, 0.2239], ["O", 0.7404, 0.148, 0.0945], ["Nb", 0.5484, 0.9221, 0.0036], ["Nb", 0.6532, 0.605, 0.4166], ["O", 0.0988, 0.3107, 0.6949], ["O", 0.3346, 0.2086, 0.5789], ["Nb", 0.9025, 0.7262, 0.765], ["O", 0.9668, 0.6827, 0.3762], ["O", 0.3157, 0.3989, 0.1876], ["O", 0.2003, 0.025, 0.4093], ["Nb", 0.8504, 0.8057, 0.3895], ["Nb", 0.6611, 0.2105, 0.955], ["Nb", 0.2277, 0.3571, 0.5847], ["O", 0.7507, 0.4789, 0.4014], ["O", 0.5519, 0.1256, 0.5796], ["O", 0.2327, 0.6892, 0.8152], ["O", 0.9948, 0.0447, 0.9777], ["O", 0.9748, 0.353, 0.9227], ["O", 0.2521, 0.6819, 0.0786], ["O", 0.1746, 0.5105, 0.9409], ["Y", 0.4526, 0.2114, 0.4102], ["Nb", 0.4623, 0.234, 0.6991], ["O", 0.9634, 0.9131, 0.4695], ["Y", 0.3907, 0.6697, 0.2196], ["O", 0.9841, 0.6631, 0.6423], ["O", 0.7137, 0.9539, 0.4336], ["Y", 0.3756, 0.242, 0.0711], ["O", 0.6642, 0.8032, 0.0403], ["O", 0.4704, 0.853, 0.1496], ["O", 0.2295, 0.7775, 0.5383], ["O", 0.5379, 0.7898, 0.5015], ["O", 0.1754, 0.8739, 0.9246], ["Y", 0.6902, 0.4711, 0.7328], ["O", 0.1097, 0.4225, 0.4719], ["O", 0.1593, 0.9672, 0.6583], ["O", 0.0281, 0.7988, 0.0781], ["Y", 0.3029, 0.858, 0.7573], ["Nb", 0.0914, 0.9535, 0.066], ["Y", 0.881, 0.534, 0.2606], ["O", 0.4581, 0.0048, 0.3892], ["O", 0.3248, 0.8413, 0.3141], ["O", 0.1873, 0.2611, 0.0196], ["O", 0.1317, 0.2492, 0.2941], ["Nb", 0.3843, 0.9861, 0.2187], ["Y", 0.8448, 0.0093, 0.8557], ["O", 0.7982, 0.2025, 0.8582], ["Nb", 0.0552, 0.1209, 0.3452], ["O", 0.8909, 0.1665, 0.3178], ["Nb", 0.0139, 0.0016, 0.6067], ["Nb", 0.2985, 0.9084, 0.4707], ["O", 0.4418, 0.89, 0.8918], ["O", 0.7429, 0.686, 0.2927], ["Nb", 0.1474, 0.7053, 0.959], ["Nb", 0.7589, 0.2307, 0.2389], ["O", 0.9956, 0.655, 0.8816], ["Nb", 0.5911, 0.736, 0.6533], ["Nb", 0.1007, 0.3944, 0.0253], ["Nb", 0.8253, 0.7777, 0.0829], ["O", 0.8535, 0.6211, 0.0909], ["O", 0.5651, 0.3038, 0.0747], ["O", 0.2552, 0.5154, 0.6222], ["O", 0.9171, 0.8905, 0.7105], ["Nb", 0.582, 0.9649, 0.5222], ["O", 0.6402, 0.9004, 0.6725], ["O", 0.5414, 0.5437, 0.8441], ["Y", 0.1178, 0.6223, 0.5051], ["O", 0.3703, 0.1565, 0.2469], ["O", 0.3188, 0.3609, 0.4263], ["O", 0.4865, 0.061, 0.0853], ["O", 0.8553, 0.8301, 0.9236], ["Nb", 0.5454, 0.4657, 0.9954], ["O", 0.5293, 0.5836, 0.1023], ["O", 0.2546, 0.9951, 0.1162], ["O", 0.5097, 0.5828, 0.3474], ["O", 0.6072, 0.5774, 0.587], ["O", 0.0644, 0.4501, 0.1833], ["O", 0.7618, 0.7339, 0.5097], ["O", 0.2284, 0.5835, 0.3325], ["O", 0.0498, 0.0082, 0.2209], ["O", 0.3936, 0.4162, 0.9641], ["O", 0.3373, 0.3441, 0.7409], ["O", 0.6596, 0.0266, 0.9226], ["O", 0.8598, 0.3836, 0.6903], ["O", 0.3939, 0.9471, 0.6027]]}, "structure_after_r2scan": {"lattice_angstrom": [[11.031, 0.275, -0.395], [0.275, 11.466, 0.025], [-0.395, 0.025, 11.107]], "sites_fractional": [["O", 0.4617, 0.7185, 0.7255], ["Nb", 0.2185, 0.4302, 0.3024], ["O", 0.966, 0.1109, 0.4653], ["O", 0.7542, 0.6553, 0.7559], ["Nb", 0.9429, 0.262, 0.7462], ["O", 0.5472, 0.3508, 0.6826], ["O", 0.6242, 0.2418, 0.3466], ["Y", 0.3596, 0.5183, 0.8161], ["O", 0.9226, 0.1023, 0.6887], ["O", 0.7268, 0.4413, 0.1602], ["O", 0.6963, 0.367, 0.9302], ["O", 0.5082, 0.1901, 0.8812], ["O", 0.8327, 0.8522, 0.2268], ["O", 0.7733, 0.1778, 0.1152], ["Nb", 0.5544, 0.9201, 0.0146], ["Nb", 0.6649, 0.5739, 0.4226], ["O", 0.0844, 0.2909, 0.6661], ["O", 0.3303, 0.2111, 0.5806], ["Nb", 0.908, 0.7212, 0.7573], ["O", 0.9626, 0.6609, 0.3729], ["O", 0.3238, 0.3921, 0.1918], ["O", 0.1794, 0.0342, 0.4061], ["Nb", 0.8391, 0.7837, 0.3876], ["Nb", 0.6811, 0.2039, 0.9688], ["Nb", 0.2197, 0.3597, 0.5832], ["O", 0.7584, 0.4409, 0.3918], ["O", 0.5593, 0.1242, 0.5988], ["O", 0.2535, 0.686, 0.8248], ["O", 0.9884, 0.0439, 0.9325], ["O", 0.974, 0.3507, 0.8938], ["O", 0.248, 0.6799, 0.0937], ["O", 0.1872, 0.5037, 0.9371], ["Y", 0.4477, 0.2151, 0.417], ["Nb", 0.4576, 0.2311, 0.7163], ["O", 0.9733, 0.8663, 0.4667], ["Y", 0.3938, 0.6835, 0.236], ["O", 0.9973, 0.6506, 0.6462], ["O", 0.7185, 0.9415, 0.4517], ["Y", 0.3887, 0.2412, 0.0659], ["O", 0.6692, 0.791, 0.0336], ["O", 0.4777, 0.8547, 0.1582], ["O", 0.2419, 0.7867, 0.5424], ["O", 0.5304, 0.8007, 0.5057], ["O", 0.1729, 0.8732, 0.9166], ["Y", 0.6934, 0.4643, 0.7568], ["O", 0.1049, 0.4377, 0.4608], ["O", 0.1551, 0.9752, 0.6454], ["O", 0.0261, 0.8221, 0.0803], ["Y", 0.3043, 0.8556, 0.7529], ["Nb", 0.0832, 0.9699, 0.0478], ["Y", 0.893, 0.5142, 0.259], ["O", 0.454, 0.0109, 0.4003], ["O", 0.3208, 0.8567, 0.3152], ["O", 0.1915, 0.2594, 0.0096], ["O", 0.1508, 0.2591, 0.318], ["Nb", 0.3853, 0.992, 0.2198], ["Y", 0.8126, 0.996, 0.8143], ["O", 0.7918, 0.1882, 0.8468], ["Nb", 0.0357, 0.1545, 0.3215], ["O", 0.9012, 0.273, 0.2856], ["Nb", 0.0008, 0.9875, 0.5812], ["Nb", 0.2923, 0.9237, 0.4734], ["O", 0.4434, 0.9064, 0.8915], ["O", 0.7363, 0.6607, 0.2985], ["Nb", 0.1579, 0.7109, 0.9558], ["Nb", 0.7264, 0.2925, 0.2388], ["O", 0.0041, 0.6557, 0.8904], ["Nb", 0.5982, 0.7279, 0.6497], ["Nb", 0.1018, 0.3938, 0.0069], ["Nb", 0.8411, 0.7765, 0.0718], ["O", 0.8737, 0.6239, 0.0928], ["O", 0.5801, 0.294, 0.1042], ["O", 0.2524, 0.5111, 0.6329], ["O", 0.9212, 0.8782, 0.6935], ["Nb", 0.5841, 0.966, 0.5356], ["O", 0.6546, 0.8911, 0.6876], ["O", 0.5586, 0.5453, 0.8738], ["Y", 0.1288, 0.6337, 0.5033], ["O", 0.3693, 0.1584, 0.2454], ["O", 0.3273, 0.3748, 0.4397], ["O", 0.4959, 0.0584, 0.1015], ["O", 0.8515, 0.8292, 0.9063], ["Nb", 0.571, 0.4702, 0.0301], ["O", 0.5165, 0.5937, 0.1141], ["O", 0.2505, 0.0011, 0.1079], ["O", 0.5119, 0.5682, 0.3587], ["O", 0.6105, 0.5662, 0.5925], ["O", 0.0669, 0.4435, 0.1694], ["O", 0.7566, 0.7122, 0.5142], ["O", 0.2354, 0.5889, 0.3328], ["O", 0.0266, 0.0586, 0.1852], ["O", 0.4201, 0.4113, 0.9776], ["O", 0.3216, 0.3313, 0.7564], ["O", 0.6749, 0.0221, 0.9531], ["O", 0.8359, 0.3589, 0.6678], ["O", 0.3945, 0.959, 0.6124]]}, "run_times": ["r²SCAN and HSE06 on the channel's crystal in our DFT code (8 atoms): 279 s on 16 vCPUs (AMD EPYC).", "melt and quench of the insulator on the channel with PET-MAD, 10 runs (228 atoms): 1,077 to 1,398 s each on 16 vCPUs (AMD EPYC).", "r²SCAN relaxation of the stack in our DFT code, 10 runs (228 atoms): 304 to 681 s each on 16 vCPUs (AMD EPYC, Intel Xeon).", "melt, quench and vibrations of the glass with PET-MAD, on its energy's gradient, 6 runs (96 atoms): 3,124 to 3,874 s each on 4 vCPUs (AMD EPYC).", "r²SCAN relaxation of the glass in our DFT code, 6 runs (96 atoms): 158 to 587 s each on 16 vCPUs (AMD EPYC).", "levels of the glass in our DFT code, once with HSE06 and twice with dielectric-dependent PBE0, 6 runs (96 atoms): 201 to 412 s each on 16 vCPUs (AMD EPYC, Intel Xeon)."]}